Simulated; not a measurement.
{"series": "Capture at the (+2/+1) level of defects on a site of La in hexagonal La₂O₃", "what_changes": "the atom that is put in", "about": "These values are gathered from the members' own records, and the series may have further members that aren't given here. A pair of members is compared in the methods that have both. The methods disagree on it if two put it in opposite orders, each by more than any stated margin, and it's otherwise too close to tell if one is within that margin. Signs are counted likewise. A percentage is null where the mean size is within the margin. Agreement between methods doesn't show that they're right.", "quantities": [{"quantity": "the level above the valence band, in eV", "methods_and_checks": ["DFT, in supercells of 120 to 224 sites, with the screened hybrid HSE06, r²SCAN with 1/ε∞ of exact exchange (DD-r²SCAN), the middle-range hybrid HISS and plain r²SCAN. Each has its own band edges and its own curves, along the line between the two charges' minima. A small v is a vacancy. HSE06's levels passed their lab check, missing 55 measured ones, mostly in Si, Ge and GaN, by 0.13 eV on average (10% of the gap), while HISS's and r²SCAN's failed it. HSE06's differences within a host missed by 0.14 eV, nearly their own mean size, its only three in oxides were about 0.4 eV too shallow, and no gate oxide or silicon nitride was checked."], "members": [{"member": "C_La", "note": "Its own record has further notes. The search for starts, in HSE06 or r²SCAN, met a state well under its own lowest C_La(+2), at this charge or another, in which the host had rearranged further or another defect had formed. That state wasn't taken as a start.", "HSE06": 0.64, "DD-r²SCAN": 1.09, "HISS": 1.07, "r²SCAN": 0.02}, {"member": "Ti_La", "note": "Its own record has further notes. It's outside the gap in r²SCAN.", "HSE06": 0.57, "HISS": 1.13, "r²SCAN": -0.07}, {"member": "V_La", "HSE06": 2.51, "DD-r²SCAN": 2.77, "HISS": 2.55, "r²SCAN": 2.17}, {"member": "Cr_La", "note": "Its own record has further notes.", "HSE06": 1.36, "DD-r²SCAN": 1.52, "HISS": 1.39, "r²SCAN": 1.03}, {"member": "Mn_La", "note": "+1 is never the stable charge. Its own record has further notes.", "HSE06": 1.54, "DD-r²SCAN": 1.73, "HISS": 1.64, "r²SCAN": 1.26}, {"member": "Fe_La", "note": "Its own record has further notes.", "HSE06": 0.63, "DD-r²SCAN": 1.15, "HISS": 1.13, "r²SCAN": 0.05}, {"member": "Co_La", "note": "Its own record has further notes. It's outside the gap in r²SCAN. The search for starts, in HSE06 or r²SCAN, met a state well under its own lowest Co_La(+2), at this charge or another, in which the host had rearranged further or another defect had formed. That state wasn't taken as a start.", "DD-r²SCAN": 1.16, "r²SCAN": -0.04}, {"member": "Ni_La", "note": "Its own record has further notes. The search for starts, in HSE06 or r²SCAN, met a state well under its own lowest Ni_La(+2), at this charge or another, in which the host had rearranged further or another defect had formed. That state wasn't taken as a start. The search for starts, in HSE06 or r²SCAN, met a state well under its own lowest Ni_La(+1), at this charge or another, in which the host had rearranged further or another defect had formed. That state wasn't taken as a start.", "HSE06": 0.65, "DD-r²SCAN": 1.16}, {"member": "Cu_La", "note": "Its own record has further notes. In Cu_La(+2), Cu has left its site. In Cu_La(+1), Cu has left its site. It's outside the gap in r²SCAN. The search for starts, in HSE06 or r²SCAN, met a state well under its own lowest Cu_La(+2), at this charge or another, in which the host had rearranged further or another defect had formed. That state wasn't taken as a start. The search for starts, in HSE06 or r²SCAN, met a state well under its own lowest Cu_La(+1), at this charge or another, in which the host had rearranged further or another defect had formed. That state wasn't taken as a start.", "HSE06": 0.52, "DD-r²SCAN": 1.06, "HISS": 1.09, "r²SCAN": -0.06}, {"member": "Zn_La", "note": "Its own record has further notes. It's outside the gap in r²SCAN. The search for starts, in HSE06 or r²SCAN, met a state well under its own lowest Zn_La(+2), at this charge or another, in which the host had rearranged further or another defect had formed. That state wasn't taken as a start. The search for starts, in HSE06 or r²SCAN, met a state well under its own lowest Zn_La(+1), at this charge or another, in which the host had rearranged further or another defect had formed. That state wasn't taken as a start.", "HSE06": 0.53, "DD-r²SCAN": 1.06}, {"member": "Bi_La", "note": "+1 is never the stable charge. Its own record has further notes.", "HSE06": 1.92, "DD-r²SCAN": 2.29, "HISS": 2.41, "r²SCAN": 0.98}]}, {"quantity": "the mean of the two charges' relaxation energies, in eV", "methods_and_checks": ["DFT, in supercells of 120 to 224 sites, with the screened hybrid HSE06, r²SCAN with 1/ε∞ of exact exchange (DD-r²SCAN), the middle-range hybrid HISS and plain r²SCAN. Each has its own band edges and its own curves, along the line between the two charges' minima. A small v is a vacancy. These missed their lab check: 20 in HSE06, mostly in GaN, were too large by 0.17 eV on average (53% of their mean), as an offset and not a factor, though changes within a host were good to 28%."], "members": [{"member": "C_La", "note": "Its own record has further notes. HSE06's, DD-r²SCAN's and r²SCAN's rest on an extended curve.", "HSE06": 1.3, "DD-r²SCAN": 1.33, "HISS": 1.34}, {"member": "Ti_La", "note": "Its own record has further notes. HSE06's and r²SCAN's rest on an extended curve.", "HSE06": 1.07, "DD-r²SCAN": 1.12}, {"member": "V_La", "HSE06": 1.4, "HISS": 1.51}, {"member": "Cr_La", "note": "Its own record has further notes.", "HSE06": 1.25, "DD-r²SCAN": 1.28, "HISS": 1.36, "r²SCAN": 1.07}, {"member": "Mn_La", "note": "+1 is never the stable charge. Its own record has further notes.", "HSE06": 1.5, "DD-r²SCAN": 1.52, "HISS": 1.6}, {"member": "Fe_La", "note": "Its own record has further notes. HSE06's and r²SCAN's rest on an extended curve.", "HSE06": 1.15, "DD-r²SCAN": 1.21, "HISS": 1.25}, {"member": "Co_La", "note": "Its own record has further notes. HSE06's and r²SCAN's rest on an extended curve.", "DD-r²SCAN": 1.14, "HISS": 1.2}, {"member": "Ni_La", "note": "Its own record has further notes. HSE06's rests on an extended curve.", "HSE06": 1.14, "DD-r²SCAN": 1.2}, {"member": "Cu_La", "note": "Its own record has further notes. In Cu_La(+2), Cu has left its site. In Cu_La(+1), Cu has left its site. HSE06's, DD-r²SCAN's and r²SCAN's rest on an extended curve.", "HSE06": 1.03, "HISS": 1.17, "r²SCAN": 0.47}, {"member": "Zn_La", "note": "Its own record has further notes. HSE06's and DD-r²SCAN's rest on an extended curve.", "HSE06": 1.03, "DD-r²SCAN": 1.1, "HISS": 1.16}, {"member": "Bi_La", "note": "+1 is never the stable charge. Its own record has further notes. r²SCAN's rests on an extended curve.", "HSE06": 1.73, "DD-r²SCAN": 1.86, "HISS": 2.02, "r²SCAN": 1.45}]}, {"quantity": "the classical barrier to capturing an electron, in eV, where the level is in the gap and the curves give one under 2.5", "methods_and_checks": ["DFT, in supercells of 120 to 224 sites, with the screened hybrid HSE06, r²SCAN with 1/ε∞ of exact exchange (DD-r²SCAN), the middle-range hybrid HISS and plain r²SCAN. Each has its own band edges and its own curves, along the line between the two charges' minima. A small v is a vacancy. These missed their lab check: half of 16 in HSE06 were 0.12 to 2.3 eV where the measured activation energy is under 0.09, so a high one doesn't show that the real capture is slow."], "members": [{"member": "C_La", "note": "Its own record has further notes."}, {"member": "Ti_La", "note": "Its own record has further notes. HSE06's is over 2.5."}, {"member": "V_La", "note": "HSE06's, DD-r²SCAN's, HISS's and r²SCAN's rest on an extended curve."}, {"member": "Cr_La", "note": "Its own record has further notes. r²SCAN's rests on an extended curve."}, {"member": "Mn_La", "note": "+1 is never the stable charge. Its own record has further notes. HSE06's, DD-r²SCAN's, HISS's and r²SCAN's rest on an extended curve."}, {"member": "Fe_La", "note": "Its own record has further notes. HSE06's is over 2.5."}, {"member": "Co_La", "note": "Its own record has further notes. HSE06's is over 2.5."}, {"member": "Ni_La", "note": "Its own record has further notes. HSE06's is over 2.5."}, {"member": "Cu_La", "note": "Its own record has further notes. In Cu_La(+2), Cu has left its site. In Cu_La(+1), Cu has left its site. HSE06's is over 2.5."}, {"member": "Zn_La", "note": "Its own record has further notes. HSE06's is over 2.5."}, {"member": "Bi_La", "note": "+1 is never the stable charge. Its own record has further notes."}]}, {"quantity": "the classical barrier to capturing a hole, in eV, where the level is in the gap and the curves give one under 2.5", "methods_and_checks": ["DFT, in supercells of 120 to 224 sites, with the screened hybrid HSE06, r²SCAN with 1/ε∞ of exact exchange (DD-r²SCAN), the middle-range hybrid HISS and plain r²SCAN. Each has its own band edges and its own curves, along the line between the two charges' minima. A small v is a vacancy. These missed their lab check: half of 16 in HSE06 were 0.12 to 2.3 eV where the measured activation energy is under 0.09, so a high one doesn't show that the real capture is slow."], "members": [{"member": "C_La", "note": "Its own record has further notes. HSE06's, DD-r²SCAN's and r²SCAN's rest on an extended curve.", "HSE06": 0.06, "DD-r²SCAN": 0.0, "HISS": 0.01}, {"member": "Ti_La", "note": "Its own record has further notes. HSE06's and DD-r²SCAN's rest on an extended curve.", "HSE06": 0.05, "DD-r²SCAN": 0.0, "HISS": 0.0}, {"member": "V_La"}, {"member": "Cr_La", "note": "Its own record has further notes. HSE06's and DD-r²SCAN's rest on an extended curve.", "HSE06": 0.0, "DD-r²SCAN": 0.02, "HISS": 0.0, "r²SCAN": 0.0}, {"member": "Mn_La", "note": "+1 is never the stable charge. Its own record has further notes. HSE06's, DD-r²SCAN's and HISS's rest on an extended curve.", "HSE06": 0.0, "DD-r²SCAN": 0.02, "HISS": 0.0, "r²SCAN": 0.0}, {"member": "Fe_La", "note": "Its own record has further notes. HSE06's, DD-r²SCAN's and r²SCAN's rest on an extended curve.", "HSE06": 0.06, "DD-r²SCAN": 0.0, "HISS": 0.0}, {"member": "Co_La", "note": "Its own record has further notes. HSE06's and DD-r²SCAN's rest on an extended curve.", "HSE06": 0.04, "DD-r²SCAN": 0.0, "HISS": 0.0}, {"member": "Ni_La", "note": "Its own record has further notes. HSE06's and DD-r²SCAN's rest on an extended curve.", "HSE06": 0.05, "DD-r²SCAN": 0.0}, {"member": "Cu_La", "note": "Its own record has further notes. In Cu_La(+2), Cu has left its site. In Cu_La(+1), Cu has left its site. HSE06's and DD-r²SCAN's rest on an extended curve.", "HSE06": 0.06, "DD-r²SCAN": 0.0, "HISS": 0.0}, {"member": "Zn_La", "note": "Its own record has further notes. HSE06's and DD-r²SCAN's rest on an extended curve.", "HSE06": 0.05, "DD-r²SCAN": 0.0, "HISS": 0.0}, {"member": "Bi_La", "note": "+1 is never the stable charge. Its own record has further notes. r²SCAN's rests on an extended curve.", "HSE06": 0.0, "DD-r²SCAN": 0.06, "HISS": 0.02}]}]}